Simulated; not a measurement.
{"formula": "HfZrTi", "space_group": "P6_3/mmc", "property": "phonon-limited electrical resistivity", "method": {"name": "An attempt at harmonic phonons and their coupling to each spin's electrons by linear response in PBEsol, without spin–orbit coupling", "program": "dft", "known_error": "It leaves out magnons and disorder of the spins, and in our tests it gave 0.24 to 0.79 times the measured resistivities of seven magnets that are ordered at 300 K, and Fe's current a polarisation of 21%, against 77% measured in a film (arXiv:2412.20531)."}, "notes": ["It's in PBEsol since we don't run r²SCAN's linear response on magnets."], "caution": "The crystal's structure or ground state is in some doubt; see the notes after the results.", "values": {"resistivity_300K_microohm_cm": null}, "structure": {"cell": {"a": 4.867, "c": 6.096}, "sites": [["Hf", "2a", 0, 0, 0], ["Zr", "2c", "1/3", "2/3", 0.25], ["Ti", "2d", "1/3", "2/3", 0.75]], "relaxed_in": "r²SCAN", "starting_structure": "a calculated one from the Open Quantum Materials Database"}, "ground_state": {"method": "r²SCAN", "program": "dft", "energy_above_hull_meV_per_atom": 16, "magnetic_order": "antiferromagnetic", "kind_of_order_is_decided_in_this_method": false}, "notes_on_the_results": {"notes": ["No value is given. PBEsol loses its moments, so the response would be of another state than the ground state's. Either state may be the real one.", "The remaining notes are on the crystal's structure and ground state.", "The magnetic order is undecided, since the lowest states are too close to rank with confidence. Only some starts reach its moments, and DFT often gives such a metal moments that the real one lacks, so this one's may not be real."]}, "run_times": {"this_property": ["PBEsol single point, 3 runs (6 atoms): from 13 s (100 k-points, spin-polarised) to 27 s (968 k-points, spin-polarised) on 4 vCPUs (Intel Xeon), summing to 57 s.", "PBEsol relaxation (6 atoms, 384 k-points, 5 steps): 9 s on 4 vCPUs (Intel Xeon).", "Together these used 4.4 vCPU-minutes."]}}